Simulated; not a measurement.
{"formula": "NaTlLaCl5", "space_group": "C2/c", "property": "relaxed structure and formation energy", "method": {"name": "r²SCAN+rVV10", "program": "our DFT code"}, "notes": ["A learned potential took the relaxation's first steps, and DFT finished it. No distortion of lower symmetry was looked for, except any that an order of spins or orbitals brings, so the crystal may be unstable against one.", "The values with spin–orbit coupling rest on a further run, with no atom moved. All the others leave it out. In our tests on six compounds, our DFT code and VASP differed by 0.01 eV per atom on average in the coupling's effect on the formation energy.", "The hull is built from a list of measured and predicted phases of these elements, in the same method. Most of those were relaxed by a learned potential and then loosely by DFT, which in a few left the potential's cell as it was.", "Without spin–orbit coupling, which lowers free atoms of Tl, Pb, Bi and Po, the cohesive energy is too high.", "A label such as Cl1 counts that element's sites, in the structure's order.", "Our list of phases has no other structure of this formula, so none was compared.", "Without spin–orbit coupling, the gap in r²SCAN+rVV10 of a halide of Tl or Pb is typically about 10% too narrow.", "With spin–orbit coupling a gap in r²SCAN+rVV10 is usually too narrow, so it needn't be nearer the real one than the gap without."], "structure": {"cell": {"a": 8.535, "b": 12.588, "c": 9.8, "beta": 105.25}, "sites": [["Na", "4e", 0, 0.3278, 0.25], ["Tl", "4e", 0, 0.6299, 0.25], ["La", "4a", 0, 0, 0], ["Cl", "4e", 0, 0.8896, 0.25], ["Cl", "8f", 0.138, 0.1861, 0.1243], ["Cl", "8f", 0.1821, 0.4325, 0.4736]], "relaxed_in": "r²SCAN+rVV10", "before_relaxation": {"source": "a calculated one from the Alexandria database", "space_group": "C2/c", "cell": {"a": 8.965, "b": 13.207, "c": 10.374, "beta": 111.28}, "sites": [["Na", "4e", 0, 0.3135, 0.25], ["Tl", "4e", 0, 0.6366, 0.25], ["La", "4a", 0, 0, 0], ["Cl", "4e", 0, 0.912, 0.25], ["Cl", "8f", 0.124, 0.1848, 0.1179], ["Cl", "8f", 0.1817, 0.4447, 0.4413]]}}, "values": {"formation_energy_eV_per_atom": -2.164, "energy_above_hull_meV_per_atom": 125, "cohesive_energy_eV_per_atom": 3.95, "band_gap_eV": 4.55, "gap_is_direct": false, "least_direct_gap_eV": 4.56, "density_g_per_cm3": 3.55, "volume_Å3_per_atom": 31.74, "magnetic_order": "none", "formation_energy_with_spin_orbit_eV_per_atom": -2.14, "band_gap_with_spin_orbit_eV": 4.4, "least_direct_gap_with_spin_orbit_eV": 4.43, "dimensions_of_bonding": 3, "is_polar": false, "nearest_neighbours_Å": {"Na–Cl": 2.62, "La–Cl": 2.76, "Tl–Cl": 3.09}, "neighbours": {"Na": "4 Cl (2 at 2.62 and 2 at 2.68 Å) and 1 Tl at 3.80 Å [NaCl₄, with angles of 94, 101, 119 and 121°]", "Tl": "7 Cl at 3.09 to 3.55 Å and 1 Na at 3.80 Å [2 more Cl at 4.23 Å]", "La": "6 Cl (2 at 2.76, 2 at 2.79 and 2 at 2.82 Å) [LaCl₆ octahedron, angles 82 to 98°]", "Cl1": "2 La at 2.82 Å (121° apart) and 1 Tl at 3.27 Å", "Cl2": "1 Na at 2.62 Å, 1 La at 2.76 Å and 1 Tl at 3.09 Å", "Cl3": "1 Na at 2.68 Å, 1 La at 2.79 Å and 2 Tl at 3.41 and 3.55 Å"}, "lowest_mixture_of_other_formulas": [{"formula": "TlLaCl4", "space_group": "Pnma", "share_of_atoms": 0.75, "formation_energy_eV_per_atom": -2.336, "structure_is_from": "Alexandria"}, {"formula": "NaCl", "space_group": "Fm-3m", "share_of_atoms": 0.25, "formation_energy_eV_per_atom": -2.147, "structure_is_from": "the Materials Project"}], "energy_above_that_mixture_meV_per_atom": 125}, "notes_on_the_results": {"notes": ["Through its 4 Cl, Na shares an edge with 1 Tl, and corners with 4 Tl and 4 La. Through its 7 Cl, Tl shares edges with 1 Na, 2 Tl and 2 La, and corners with 4 Na and 4 La. Through its 6 Cl, La shares edges with 2 Tl, and corners with 4 Na, 4 Tl and 2 La (La–Cl–La 121°).", "The formation energy is relative to bcc Na, hcp Tl, double hcp La and Cl₂ molecules.", "No moments survive from a start with parallel spins.", "The band gap is indirect, from Γ to the zone-boundary point k = (0.5, 0.5, 0). The least direct gap lies at Γ. Here k is in the reciprocal axes of the conventional cell."], "on_the_method": {"known_error": "On compounds with a large volume per atom in our tests, it missed measured formation enthalpies by 0.06 eV per atom and volumes by 1.7% on average. Its competing phases and elements may have used any of our builds. Put on one zero, their energies agreed within 0.13 meV per atom in nine of ten, but about one magnetic run in fifty ended in another state."}}, "run_times": {"relaxation_and_ground_state": ["The learned potential PET-MAD, first guess at the structure, which DFT may not use (16 atoms): 18 s on 4 vCPUs (Intel Xeon).", "Our DFT code, r²SCAN+rVV10 single point, 2 runs (16 atoms): 15 s (12 k-points) and 30 s (18 k-points, spin-polarised) on 4 vCPUs (Intel Xeon).", "Our DFT code, r²SCAN+rVV10 relaxation, 2 runs (16 atoms): 7 s (18 k-points, 8 steps) and 16 s (84 k-points, 2 steps) on 16 vCPUs.", "Our DFT code, r²SCAN+rVV10 single point with band energies, 2 runs (16 atoms, 18 k-points): 5 s (bands at 56 k-points) and 6 s (bands at 45 k-points) on 16 vCPUs (AMD EPYC).", "Our DFT code, r²SCAN+rVV10+SOC single point with band energies, 2 runs (16 atoms, 12 k-points): 8 s (bands at 9 k-points) and 10 s (with a search for the band edges over many further k-points) on 16 vCPUs (AMD EPYC).", "Together these used 18 vCPU-minutes."]}}